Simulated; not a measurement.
{"formula": "Sr3Hf2O7", "space_group": "Ccce", "property": "orbital make-up of the electronic states", "method": {"name": "r²SCAN, with Löwdin's projections of the states", "program": "our DFT code", "known_error": "In our tests on 61 crystals, our DFT code and VASP agreed within 0.05 eV on a centre and 1 point on a share nine times in ten, but another choice of orbitals often changes a share by 10 to 60% of itself, and typically moves a centre by 0.1 eV, or by 0.3 for an early metal's d and 0.7 for a metal's p."}, "notes": ["Our DFT code projects the states on free atoms' orbitals, made orthogonal by Löwdin's method, and our own script averages over energy, so counts and shares are approximate.", "A shell's centre is the mean energy of the middle 80% of its filled states, over all its element's atoms, and its marks are the means around their 10% and 90% points. Its count includes its share of the bonds, so a formally empty shell has one too.", "What a shell has below the lowest energy that is counted, as in the 2s bands of N, O and F, is left out, so its count can be short.", "Energies are from the valence-band top, and states are counted down to −12 eV. A shell may have gaps between its marks, so its centre is a mean and needn't be a level. Weight in a distant band can pull a mark far out, and the centre too.", "The shares of the highest filled and the lowest empty state are means over any states that are degenerate with them. Those within 0.3 eV can differ, since a flatter band nearby can outweigh that state.", "The rest of the states lies in shells that aren't named, such as most elements' outer s, or in no orbital, as between the atoms. Most metals' empty p shells aren't projected on, so their neighbours' counts and shares take in part of that weight.", "The empty d shell of Sr is projected on for the shares, and not for the counts.", "The d shell of Sr is wide enough to take in part of the neighbours' states, so its weight in the filled states can be too high.", "These states are calculated without spin–orbit coupling, which would split Hf 5d.", "The remaining notes are on the crystal's structure and ground state.", "The gap in r²SCAN is typically 20 to 30% too narrow, by our tests."], "structure": {"origin_choice": 2, "cell": {"a": 5.729, "b": 21.286, "c": 5.728}, "sites": [["Sr", "4a", 0, 0.25, 0.25], ["Sr", "8f", 0, 0.0615, 0.25], ["Hf", "8f", 0, 0.6516, 0.25], ["O", "4b", 0, 0.25, 0.75], ["O", "8f", 0, 0.5537, 0.25], ["O", "16i", 0.1992, 0.1532, 0.0507]], "relaxed_in": "r²SCAN", "starting_structure": "a calculated one from the Materials Project"}, "values": {"filled_shells": {"Hf 5d": {"electrons_per_atom": 1.8, "centre_eV": -2.7, "lower_mark_eV": -3.7, "upper_mark_eV": -1.4}, "O 2p": {"electrons_per_atom": 5.1, "centre_eV": -1.56, "lower_mark_eV": -3.3, "upper_mark_eV": -0.3}}, "shares_within_0.3_eV_of_the_valence_band_top_percent": {"O 2p": 95, "Sr 4d": 2, "the rest": 2}, "shares_within_0.3_eV_of_the_conduction_band_bottom_percent": {"Hf 5d": 47, "Sr 4d": 36, "O 2p": 4, "the rest": 14}, "shares_of_the_highest_filled_state_percent": {"O 2p": 95, "Sr 4d": 1, "the rest": 3}, "shares_of_the_lowest_empty_state_percent": {"Hf 5d": 54, "Sr 4d": 43, "O 2p": 2, "the rest": 1}}, "ground_state": {"method": "r²SCAN", "program": "our DFT code", "energy_above_hull_meV_per_atom": 11, "magnetic_order": "none"}, "run_times": {"this_property": ["Our DFT code, r²SCAN single point with density of states, 2 runs (24 atoms, 5×5×5 k-mesh, 10×10×10 k-mesh for the density of states): 71 to 79 s each on 16 vCPUs (AMD EPYC).", "Of these, the runs added for the analysis of the shells (methods run: r²SCAN) used 21 vCPU-minutes.", "Of these, the runs added for the analysis of the band edges (methods run: r²SCAN) used 19 vCPU-minutes.", "A calculation may also rest on runs that weren't added for it."]}}